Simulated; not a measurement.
{"formula": "Na2ZrSeS2", "space_group": "C2/m", "property": "orbital make-up of the electronic states", "method": {"name": "r²SCAN, with Löwdin's projections of the states", "program": "our DFT code", "known_error": "In our tests on 61 crystals, our DFT code and VASP agreed within 0.05 eV on a centre and 1 point on a share nine times in ten, but another choice of orbitals often changes a share by 10 to 60% of itself, and typically moves a centre by 0.1 eV, or by 0.3 for an early metal's d and 0.7 for a metal's p."}, "notes": ["Our DFT code projects the states on free atoms' orbitals, made orthogonal by Löwdin's method, and our own script averages over energy, so counts and shares are approximate.", "A shell's centre is the mean energy of the middle 80% of its filled states, over all its element's atoms, and its marks are the means around their 10% and 90% points. Its count includes its share of the bonds, so a formally empty shell has one too.", "Energies are from the valence-band top, and states are counted down to −17 eV. A shell may have gaps between its marks, so its centre is a mean and needn't be a level. Weight in a distant band can pull a mark far out, and the centre too.", "The shares of the highest filled and the lowest empty state are means over any states that are degenerate with them. Those within 0.3 eV can differ, since a flatter band nearby can outweigh that state.", "The rest of the states lies in shells that aren't named, such as most elements' outer s, or in no orbital, as between the atoms. Most metals' empty p shells aren't projected on, so their neighbours' counts and shares take in part of that weight.", "These states are calculated without spin–orbit coupling, which would split Se 4p.", "The remaining notes are on the crystal's structure and ground state.", "The gap in r²SCAN is typically 20 to 30% too narrow, by our tests."], "structure": {"cell": {"a": 6.728, "b": 11.809, "c": 7.077, "beta": 109.12}, "sites": [["Na", "2a", 0, 0, 0], ["Na", "2d", 0, 0.5, 0.5], ["Na", "4g", 0, 0.3357, 0], ["Zr", "4h", 0, 0.1744, 0.5], ["Se", "4i", 0.221, 0, 0.7291], ["S", "8j", 0.2435, 0.1814, 0.2816]], "relaxed_in": "r²SCAN", "starting_structure": "a calculated one from the Open Quantum Materials Database"}, "values": {"filled_shells": {"Zr 4d": {"electrons_per_atom": 2.5, "centre_eV": null, "lower_mark_eV": null, "upper_mark_eV": -1.3}, "Se 4p": {"electrons_per_atom": 5.0, "centre_eV": -1.54, "lower_mark_eV": -3.1, "upper_mark_eV": -0.4}, "S 3p": {"electrons_per_atom": 4.9, "centre_eV": -2.04, "lower_mark_eV": -3.3, "upper_mark_eV": -0.7}}, "shares_within_0.3_eV_of_the_valence_band_top_percent": {"Se 4p": 52, "S 3p": 44, "Zr 4d": 2, "the rest": 2}, "shares_within_0.3_eV_of_the_conduction_band_bottom_percent": {"Zr 4d": 77, "S 3p": 10, "Se 4p": 4, "the rest": 9}, "shares_of_the_highest_filled_state_percent": {"Se 4p": 57, "S 3p": 41, "the rest": 1}, "shares_of_the_lowest_empty_state_percent": {"Zr 4d": 75, "S 3p": 9, "Se 4p": 4, "the rest": 12}}, "ground_state": {"method": "r²SCAN", "program": "our DFT code", "energy_above_hull_meV_per_atom": 5, "magnetic_order": "none"}, "notes_on_the_results": {"notes": ["Part of Zr 4d lies far down, among the s bands, which pull its lower mark down to −9.2 eV, and can pull its centre too, which comes out at −2.97 eV, so neither is given as a value."]}, "run_times": {"this_property": ["Our DFT code, r²SCAN single point with density of states (12 atoms, 100 k-points, 900-point k-mesh for the density of states): 43 s on 16 vCPUs (Intel Xeon)."]}}